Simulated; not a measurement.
{"material": "Zr₂Ni on 3C-SiC(001)", "family": "contacts to silicon carbide", "design": {"semiconductor": "3C-SiC", "face": "(001)", "contact": "Zr2Ni"}, "name": "Zr₂Ni on 3C-SiC(001)", "semiconductor": "3C-SiC", "semiconductor_face": "(001)", "contact": "Zr2Ni", "contact_structure": "relaxed from COD 1539772", "contact_space_group": "I4/mcm", "spin": "none, so any magnetic order is left out", "terminating_element": null, "segregated_element": null, "method": "Periodic cells of alternating semiconductor and contact, each with two interfaces and its own orientation of the contact, which takes the strain. The learned potential PET-MAD chose each cell's endings and arrangement. Our DFT code then relaxed all but the semiconductor's middle in r²SCAN (PAW, 480 eV). A barrier joins r²SCAN's Fermi level to the bulk's HSE06 band edges through the electrostatic potential in that middle, with spin–orbit coupling in the valence edge. It and the interface energy are means of the cell's two interfaces. The interface energy is against the bulk semiconductor and the strained contact, whose strain energy is the learned potential's, at the chemical potentials given, which are in the middle of any range that is left free, and against the pure element for any added atoms. That with no reservoir has each cell at the potentials that favour it least, of those that the two crystals allow. A relaxation has settled once its forces are under 0.12 eV/Å and the next step promises under 0.03 eV, or once they are under 0.35 eV/Å and two steps have gained under 0.03 eV.", "check_against_measurements": {"summary": "This method failed its comparison with measurements on such contacts. Against 8 published barriers of cleanly laid or reacted contacts on bare 6H-SiC, it was 0.39 eV off (root mean square), and 0.18 eV too high on average. Seven more, on oxygen-covered 3C-SiC, were 0.71 eV too low. Over all 15, the difference between two contacts was 0.51 eV off, which is worse than the 0.41 eV of predicting none, and had the right sign in only 12 of 23 pairs that differ by 0.2 eV or more. Most compounds, and interface energies, are unchecked. The calculated gaps are 0.11 to 0.14 eV under the measured ones in Hara's thesis (Kyoto University). So these values are this method's, and aren't known to be a real contact's.", "properties": {}}, "notes": ["every interface is clean and at 0 K; the search lets the outer 3 to 4 Å of each crystal mix, which for a reactive metal can take up most or all of the contact, as that may be only 11 Å thick", "the search is short and can miss the lowest arrangement, and the barriers have no image lowering or band bending", "the k-mesh is shifted to leave out the zone's centre, so states at a band's very edge aren't sampled; a negative barrier means that the Fermi level lies in the band, and its size is rough", "VASP supplied the band edges' small steps from the k-mesh to the true extrema, and the spin–orbit shift"], "electron_barrier_eV": 0.48, "hole_barrier_eV": 1.74, "hse06_band_gap_eV": 2.22, "interface_energy_J_per_m2": 1.08, "interface_energy_with_no_reservoir_J_per_m2": 1.44, "values_are": "means over the cells", "cells_without_a_result": 0, "barrier_standard_error_eV": 0.16, "barrier_standard_error_is": "from the 0.27 eV by which such a contact's cells usually scatter", "chemical_potentials_against_the_elements_eV": {"Si": -0.36, "C": -0.36, "Zr": -0.23, "Ni": -0.47}, "cells": [{"contact_face": "(101)", "contact_strains_percent": [-1.4, -4.9], "area_angstrom2": 75.8, "formula": "C80Ni20Si90Zr36", "electron_barrier_eV": 0.29, "hole_barrier_eV": 1.93, "interface_energy_J_per_m2": 1.24, "k_mesh": [4, 2, 1], "largest_force_eV_per_angstrom": 0.096, "relaxation_settled": true, "thickest_mixed_layer_angstrom": 0.6, "contact_atoms": 56, "contact_atoms_over_3.6_angstrom_from_the_semiconductors": 34, "structure_from_the_learned_potential": {"lattice_angstrom": [[-6.157, 0.0, 0.0], [-3.079, -12.314, 0.0], [-2.18, -2.959, 37.141]], "species": ["Zr", "Zr", "Zr", "Ni", "Ni", "Ni", "Zr", "Zr", "Zr", "Ni", "Zr", "Zr", "Ni", "Ni", "Ni", "Zr", "Zr", "Si", "Zr", "Zr", "Si", "Si", "Si", "Si", "Si", "Si", "Si", "Si", "C", "C", "C", "C", "C", "C", "C", "C", "Si", "Si", "Si", "Si", "Si", "Si", "Si", "Si", "C", "C", "C", "C", "C", "C", "C", "C", "Si", "Si", "Si", "Si", "Si", "Si", "Si", "Si", "C", "C", "C", "C", "C", "C", "C", "C", "Si", "Si", "Si", "Si", "Si", "Si", "Si", "Si", "C", "C", "C", "C", "C", "C", "C", "C", "Si", "Si", "Si", "Si", "Si", "Si", "Si", "Si", "C", "C", "C", "C", "C", "C", "C", "C", "Si", "Si", "Si", "Si", "Si", "Si", "Si", "Si", "C", "C", "C", "C", "C", "C", "C", "C", "Si", "Si", "Si", "Si", "Si", "Si", "Si", "Si", "C", "C", "C", "C", "C", "C", "C", "C", "Si", "Si", "Si", "Si", "Si", "Si", "Si", "Si", "C", "C", "C", "C", "C", "C", "C", "C", "Si", "Si", "Si", "Si", "Si", "Si", "Si", "Si", "C", "C", "C", "C", "C", "C", "C", "C", "Si", "Si", "Si", "Si", "Si", "Si", "Si", "Si", "C", "C", "C", "C", "C", "C", "C", "C", "Si", "Si", "Si", "Si", "Si", "Si", "Si", "Si", "Zr", "Si", "Ni", "Ni", "Zr", "Zr", "Zr", "Zr", "Ni", "Ni", "Zr", "Zr", "Zr", "Zr", "Ni", "Ni", "Ni", "Zr", "Zr", "Zr", "Zr", "Zr", "Zr", "Ni", "Ni", "Ni", "Zr", "Zr", "Zr", "Zr", "Zr", "Zr", "Ni", "Ni", "Ni", "Zr", "Zr", "Zr"], "cartesian_positions_angstrom": [[-5.64, -6.318, -17.443], [-8.708, -10.452, -17.245], [-2.557, -2.248, -17.244], [-3.631, -4.669, -17.134], [-6.551, -8.828, -16.963], [-0.474, -0.723, -16.78], [-2.497, -7.168, -16.816], [-5.583, -11.336, -16.653], [-5.752, -3.154, -16.526], [-1.428, -4.825, -16.1], [-4.533, -0.603, -15.047], [-4.598, -8.8, -15.008], [-3.269, -3.2, -14.968], [-6.583, -6.951, -14.889], [-3.65, -11.474, -14.749], [-4.436, -5.526, -14.764], [-7.621, -9.737, -14.61], [-2.502, -7.298, -14.188], [-1.47, -1.55, -14.003], [-1.521, -4.736, -13.568], [-8.951, -12.185, -12.609], [-3.475, -3.065, -12.607], [-6.394, -12.258, -12.579], [-5.823, -3.064, -12.573], [-5.908, -9.213, -12.521], [-3.32, -9.173, -12.504], [-5.828, -6.32, -12.504], [-3.438, -6.213, -12.291], [-6.176, -1.481, -11.54], [-3.076, -1.522, -11.523], [-6.194, -4.643, -11.484], [-6.125, -10.767, -11.449], [-3.054, -4.585, -11.449], [-3.046, -10.729, -11.433], [-6.137, -7.744, -11.354], [-3.124, -7.729, -11.289], [-1.541, -1.529, -10.422], [-4.627, -1.5, -10.408], [-4.598, -10.792, -10.357], [-7.67, -10.73, -10.352], [-4.644, -4.612, -10.359], [-1.535, -4.603, -10.344], [-7.696, -7.702, -10.316], [-4.643, -7.729, -10.226], [-4.63, -3.052, -9.31], [-1.536, -3.054, -9.299], [-7.69, -12.301, -9.294], [-1.534, -0.021, -9.289], [-1.544, -6.139, -9.258], [-4.632, -6.133, -9.235], [-7.685, -9.23, -9.228], [-4.621, -9.282, -9.209], [-3.082, -3.063, -8.196], [-6.152, -0.003, -8.187], [-3.074, -0.003, -8.187], [-6.161, -3.06, -8.187], [-3.082, -6.143, -8.158], [-6.169, -6.14, -8.15], [-3.072, -9.248, -8.146], [-6.158, -9.25, -8.136], [-3.079, -1.538, -7.095], [-6.154, -1.535, -7.09], [-3.081, -4.597, -7.091], [-6.162, -4.595, -7.084], [-3.08, -7.691, -7.078], [-3.075, -10.791, -7.076], [-6.158, -7.689, -7.073], [-6.158, -10.793, -7.071], [-1.539, -1.538, -5.995], [-4.616, -1.538, -5.994], [-4.619, -4.606, -5.992], [-1.543, -4.605, -5.99], [-4.616, -10.782, -5.986], [-4.618, -7.692, -5.985], [-7.698, -7.693, -5.985], [-7.696, -10.785, -5.984], [-7.697, -9.237, -4.902], [-1.54, -6.15, -4.904], [-1.54, -3.073, -4.902], [-4.618, -9.236, -4.903], [-4.618, -6.15, -4.904], [-4.618, -3.074, -4.902], [-4.618, -0.005, -4.898], [-1.539, -0.004, -4.901], [-6.157, -12.314, -3.81], [-6.157, -9.236, -3.81], [-6.157, -6.157, -3.81], [-3.079, -12.314, -3.81], [-3.079, -9.236, -3.81], [-3.079, -6.157, -3.81], [-3.079, -3.079, -3.81], [-6.157, -3.079, -3.81], [-6.157, -10.775, -2.721], [-6.157, -7.696, -2.721], [-6.157, -4.618, -2.721], [-3.079, -10.775, -2.721], [-3.079, -7.696, -2.721], [-3.079, -4.618, -2.721], [-3.079, -1.539, -2.721], [-6.157, -1.539, -2.721], [-1.539, -1.539, -1.633], [-4.618, -10.775, -1.633], [-4.618, -7.696, -1.633], [-4.618, -1.539, -1.633], [-7.696, -10.775, -1.633], [-7.696, -7.696, -1.633], [-1.539, -4.618, -1.633], [-4.618, -4.618, -1.633], [-1.539, 0.0, -0.544], [-4.618, -9.236, -0.544], [-4.618, -6.157, -0.544], [-4.618, 0.0, -0.544], [-7.696, -9.236, -0.544], [-1.539, -6.157, -0.544], [-1.539, -3.079, -0.544], [-4.618, -3.079, -0.544], [-6.157, -3.079, 0.544], [-3.079, -12.314, 0.544], [-3.079, -9.236, 0.544], [-3.079, -3.079, 0.544], [-6.157, -12.314, 0.544], [-6.157, -9.236, 0.544], [-6.157, -6.157, 0.544], [-3.079, -6.157, 0.544], [-6.157, -1.539, 1.633], [-3.079, -10.775, 1.633], [-3.079, -7.696, 1.633], [-3.079, -1.539, 1.633], [-6.157, -10.775, 1.633], [-6.157, -7.696, 1.633], [-6.157, -4.618, 1.633], [-3.079, -4.618, 1.633], [-4.618, -4.618, 2.721], [-4.618, -1.539, 2.721], [-7.696, -10.775, 2.721], [-1.539, -4.618, 2.721], [-1.539, -1.539, 2.721], [-4.618, -10.775, 2.721], [-4.618, -7.696, 2.721], [-7.696, -7.696, 2.721], [-4.618, -3.079, 3.81], [-7.696, -12.314, 3.81], [-7.696, -9.236, 3.81], [-1.539, -3.079, 3.81], [-4.618, -12.314, 3.81], [-4.618, -9.236, 3.81], [-4.618, -6.157, 3.81], [-1.539, -6.157, 3.81], [-3.076, -6.17, 4.891], [-3.078, -3.087, 4.885], [-6.163, -12.309, 4.884], [-6.155, -6.171, 4.905], [-6.16, -3.087, 4.894], [-3.074, -12.313, 4.888], [-3.074, -9.227, 4.909], [-6.159, -9.221, 4.908], [-3.097, -1.54, 5.952], [-6.162, -1.539, 5.97], [-3.075, -4.643, 5.972], [-6.167, -10.763, 5.981], [-3.07, -10.775, 5.992], [-6.158, -4.639, 5.994], [-3.064, -7.681, 6.029], [-6.149, -7.691, 6.054], [-1.562, -1.528, 7.013], [-4.626, -10.789, 7.045], [-4.623, -1.539, 7.04], [-1.554, -4.666, 7.06], [-4.599, -4.627, 7.054], [-7.688, -10.779, 7.082], [-4.585, -7.675, 7.141], [-7.699, -7.68, 7.152], [-1.572, -3.089, 8.034], [-1.606, -0.019, 8.116], [-4.618, -0.029, 8.143], [-4.592, -3.073, 8.126], [-4.548, -9.258, 8.152], [-4.599, -6.108, 8.223], [-7.694, -9.234, 8.235], [-1.538, -6.147, 8.312], [-6.207, -3.24, 9.05], [-3.115, -12.186, 9.127], [-6.059, -9.311, 9.18], [-3.016, -3.039, 9.209], [-3.13, -0.075, 9.324], [-3.084, -9.653, 9.345], [-6.086, -5.812, 9.364], [-3.137, -5.908, 9.422], [-7.673, -7.727, 10.652], [-6.572, -1.69, 10.783], [-6.64, -10.526, 10.847], [-2.706, -1.755, 11.046], [-4.786, -3.683, 11.289], [-4.584, -8.058, 11.308], [-4.486, -11.525, 11.4], [-1.75, -4.24, 11.631], [-5.962, -5.964, 11.674], [-2.646, -9.858, 11.74], [-4.582, -0.248, 12.086], [-6.628, -9.847, 13.373], [-3.748, -5.854, 13.446], [-0.66, -1.802, 13.437], [-2.788, -8.288, 13.548], [-5.885, -4.304, 13.698], [-2.621, -0.059, 13.856], [-3.683, -2.712, 13.994], [-6.853, -6.782, 13.957], [-3.554, -10.852, 14.169], [-1.704, -4.255, 15.567], [-4.72, -8.318, 15.475], [-4.675, -0.228, 15.54], [-5.744, -2.686, 15.882], [-2.662, -6.728, 15.814], [-5.699, -10.844, 15.879], [-4.785, -5.135, 16.236], [-7.782, -9.248, 16.167], [-1.649, -1.084, 16.285], [-3.695, -2.703, 17.709], [-6.803, -6.768, 17.642], [-3.634, -10.898, 17.592], [-5.759, -1.097, 18.055], [-2.707, -5.194, 18.08], [-5.758, -9.282, 17.917], [-6.814, -3.573, 18.459], [-3.712, -7.663, 18.236], [-6.725, -11.816, 18.362]]}, "structure_relaxed_in_r2scan": {"lattice_angstrom": [[-6.157, 0.0, 0.0], [-3.079, -12.314, 0.0], [-2.234, -2.974, 37.18]], "species": ["Zr", "Zr", "Zr", "Ni", "Ni", "Ni", "Zr", "Zr", "Zr", "Ni", "Zr", "Zr", "Ni", "Ni", "Ni", "Zr", "Zr", "Si", "Zr", "Zr", "Si", "Si", "Si", "Si", "Si", "Si", "Si", "Si", "C", "C", "C", "C", "C", "C", "C", "C", "Si", "Si", "Si", "Si", "Si", "Si", "Si", "Si", "C", "C", "C", "C", "C", "C", "C", "C", "Si", "Si", "Si", "Si", "Si", "Si", "Si", "Si", "C", "C", "C", "C", "C", "C", "C", "C", "Si", "Si", "Si", "Si", "Si", "Si", "Si", "Si", "C", "C", "C", "C", "C", "C", "C", "C", "Si", "Si", "Si", "Si", "Si", "Si", "Si", "Si", "C", "C", "C", "C", "C", "C", "C", "C", "Si", "Si", "Si", "Si", "Si", "Si", "Si", "Si", "C", "C", "C", "C", "C", "C", "C", "C", "Si", "Si", "Si", "Si", "Si", "Si", "Si", "Si", "C", "C", "C", "C", "C", "C", "C", "C", "Si", "Si", "Si", "Si", "Si", "Si", "Si", "Si", "C", "C", "C", "C", "C", "C", "C", "C", "Si", "Si", "Si", "Si", "Si", "Si", "Si", "Si", "C", "C", "C", "C", "C", "C", "C", "C", "Si", "Si", "Si", "Si", "Si", "Si", "Si", "Si", "C", "C", "C", "C", "C", "C", "C", "C", "Si", "Si", "Si", "Si", "Si", "Si", "Si", "Si", "Zr", "Si", "Ni", "Ni", "Zr", "Zr", "Zr", "Zr", "Ni", "Ni", "Zr", "Zr", "Zr", "Zr", "Ni", "Ni", "Ni", "Zr", "Zr", "Zr", "Zr", "Zr", "Zr", "Ni", "Ni", "Ni", "Zr", "Zr", "Zr", "Zr", "Zr", "Zr", "Ni", "Ni", "Ni", "Zr", "Zr", "Zr"], "cartesian_positions_angstrom": [[-5.649, -6.31, -17.438], [-8.721, -10.457, -17.276], [-2.522, -2.22, -17.276], [-3.588, -4.677, -17.15], [-6.556, -8.817, -16.963], [-0.46, -0.682, -16.824], [-2.516, -7.118, -16.819], [-5.617, -11.34, -16.599], [-5.685, -3.131, -16.599], [-1.398, -4.716, -16.1], [-4.547, -0.612, -15.048], [-4.62, -8.774, -15.037], [-3.303, -3.189, -15.039], [-6.606, -6.972, -14.953], [-3.682, -11.448, -14.753], [-4.484, -5.486, -14.712], [-7.629, -9.712, -14.638], [-2.522, -7.29, -14.226], [-1.428, -1.583, -14.141], [-1.528, -4.744, -13.58], [-9.002, -12.182, -12.631], [-3.455, -3.063, -12.625], [-6.319, -12.277, -12.616], [-5.83, -3.074, -12.567], [-5.92, -9.222, -12.524], [-3.323, -9.182, -12.519], [-5.844, -6.312, -12.498], [-3.438, -6.218, -12.317], [-6.165, -1.479, -11.537], [-3.089, -1.525, -11.51], [-6.189, -4.652, -11.472], [-6.121, -10.784, -11.462], [-3.059, -4.595, -11.439], [-3.047, -10.738, -11.443], [-6.136, -7.746, -11.365], [-3.125, -7.733, -11.304], [-1.544, -1.534, -10.421], [-4.624, -1.504, -10.396], [-4.596, -10.803, -10.36], [-7.668, -10.738, -10.365], [-4.639, -4.617, -10.357], [-1.538, -4.613, -10.34], [-7.697, -7.704, -10.329], [-4.64, -7.732, -10.235], [-4.632, -3.059, -9.3], [-1.534, -3.06, -9.294], [-7.69, -12.3, -9.287], [-1.532, -0.023, -9.282], [-1.541, -6.149, -9.256], [-4.629, -6.14, -9.232], [-7.683, -9.235, -9.238], [-4.62, -9.285, -9.216], [-3.08, -3.067, -8.195], [-6.152, -0.004, -8.185], [-3.073, -0.004, -8.185], [-6.162, -3.065, -8.184], [-3.079, -6.149, -8.159], [-6.167, -6.146, -8.153], [-3.07, -9.252, -8.154], [-6.158, -9.253, -8.144], [-3.079, -1.539, -7.093], [-6.153, -1.537, -7.088], [-3.08, -4.602, -7.088], [-6.162, -4.601, -7.082], [-3.078, -7.697, -7.079], [-3.074, -10.79, -7.076], [-6.157, -7.696, -7.075], [-6.158, -10.792, -7.072], [-1.538, -1.539, -5.996], [-4.616, -1.54, -5.993], [-4.619, -4.61, -5.992], [-1.542, -4.607, -5.99], [-4.616, -10.783, -5.988], [-4.617, -7.695, -5.987], [-7.697, -7.696, -5.986], [-7.695, -10.786, -5.985], [-7.696, -9.239, -4.901], [-1.54, -6.153, -4.903], [-1.54, -3.074, -4.901], [-4.617, -9.238, -4.902], [-4.617, -6.153, -4.903], [-4.617, -3.075, -4.901], [-4.618, -0.006, -4.897], [-1.539, -0.004, -4.9], [-6.157, -12.314, -3.81], [-6.157, -9.236, -3.81], [-6.157, -6.157, -3.81], [-3.079, -12.314, -3.81], [-3.079, -9.236, -3.81], [-3.079, -6.157, -3.81], [-3.079, -3.079, -3.81], [-6.157, -3.079, -3.81], [-6.157, -10.775, -2.721], [-6.157, -7.696, -2.721], [-6.157, -4.618, -2.721], [-3.079, -10.775, -2.721], [-3.079, -7.696, -2.721], [-3.079, -4.618, -2.721], [-3.079, -1.539, -2.721], [-6.157, -1.539, -2.721], [-1.539, -1.539, -1.633], [-4.618, -10.775, -1.633], [-4.618, -7.696, -1.633], [-4.618, -1.539, -1.633], [-7.696, -10.775, -1.633], [-7.696, -7.696, -1.633], [-1.539, -4.618, -1.633], [-4.618, -4.618, -1.633], [-1.539, 0.0, -0.544], [-4.618, -9.236, -0.544], [-4.618, -6.157, -0.544], [-4.618, 0.0, -0.544], [-7.696, -9.236, -0.544], [-1.539, -6.157, -0.544], [-1.539, -3.079, -0.544], [-4.618, -3.079, -0.544], [-6.157, -3.079, 0.544], [-3.079, -12.314, 0.544], [-3.079, -9.236, 0.544], [-3.079, -3.079, 0.544], [-6.157, -12.314, 0.544], [-6.157, -9.236, 0.544], [-6.157, -6.157, 0.544], [-3.079, -6.157, 0.544], [-6.157, -1.539, 1.633], [-3.079, -10.775, 1.633], [-3.079, -7.696, 1.633], [-3.079, -1.539, 1.633], [-6.157, -10.775, 1.633], [-6.157, -7.696, 1.633], [-6.157, -4.618, 1.633], [-3.079, -4.618, 1.633], [-4.618, -4.618, 2.721], [-4.618, -1.539, 2.721], [-7.696, -10.775, 2.721], [-1.539, -4.618, 2.721], [-1.539, -1.539, 2.721], [-4.618, -10.775, 2.721], [-4.618, -7.696, 2.721], [-7.696, -7.696, 2.721], [-4.618, -3.079, 3.81], [-7.696, -12.314, 3.81], [-7.696, -9.236, 3.81], [-1.539, -3.079, 3.81], [-4.618, -12.314, 3.81], [-4.618, -9.236, 3.81], [-4.618, -6.157, 3.81], [-1.539, -6.157, 3.81], [-3.075, -6.169, 4.893], [-3.077, -3.082, 4.891], [-6.162, -12.308, 4.888], [-6.154, -6.17, 4.907], [-6.158, -3.084, 4.898], [-3.074, -12.311, 4.895], [-3.074, -9.227, 4.914], [-6.158, -9.221, 4.911], [-3.09, -1.534, 5.958], [-6.159, -1.538, 5.975], [-3.067, -4.641, 5.967], [-6.168, -10.764, 5.979], [-3.069, -10.775, 5.994], [-6.148, -4.636, 5.987], [-3.062, -7.678, 6.021], [-6.145, -7.69, 6.043], [-1.559, -1.531, 7.035], [-4.629, -10.788, 7.049], [-4.616, -1.53, 7.054], [-1.542, -4.655, 7.061], [-4.59, -4.629, 7.053], [-7.686, -10.776, 7.094], [-4.583, -7.67, 7.144], [-7.694, -7.679, 7.147], [-1.562, -3.094, 8.057], [-1.604, -0.016, 8.117], [-4.616, -0.018, 8.159], [-4.574, -3.076, 8.102], [-4.557, -9.256, 8.143], [-4.585, -6.103, 8.236], [-7.696, -9.23, 8.237], [-1.517, -6.145, 8.29], [-6.169, -3.231, 9.063], [-3.121, -12.135, 9.154], [-6.051, -9.29, 9.201], [-3.034, -3.098, 9.235], [-3.122, -0.042, 9.338], [-3.104, -9.64, 9.345], [-6.079, -5.819, 9.382], [-3.094, -5.889, 9.418], [-7.665, -7.719, 10.717], [-6.641, -1.705, 10.82], [-6.616, -10.52, 10.859], [-2.752, -1.777, 11.003], [-4.912, -3.662, 11.394], [-4.605, -8.138, 11.523], [-4.499, -11.567, 11.465], [-1.927, -4.348, 11.656], [-5.959, -5.946, 11.692], [-2.635, -9.898, 11.745], [-4.584, -0.295, 12.118], [-6.67, -9.91, 13.425], [-3.788, -5.847, 13.5], [-0.717, -1.836, 13.462], [-2.818, -8.298, 13.598], [-5.967, -4.339, 13.765], [-2.648, -0.059, 13.928], [-3.781, -2.681, 14.07], [-6.877, -6.834, 13.981], [-3.532, -10.871, 14.224], [-1.751, -4.268, 15.535], [-4.723, -8.332, 15.509], [-4.694, -0.214, 15.606], [-5.786, -2.695, 15.92], [-2.657, -6.736, 15.863], [-5.699, -10.84, 15.936], [-4.811, -5.126, 16.282], [-7.782, -9.258, 16.218], [-1.691, -1.097, 16.352], [-3.755, -2.683, 17.762], [-6.808, -6.766, 17.654], [-3.672, -10.901, 17.617], [-5.837, -1.095, 18.114], [-2.752, -5.173, 18.08], [-5.794, -9.279, 17.975], [-6.858, -3.585, 18.473], [-3.734, -7.644, 18.285], [-6.786, -11.827, 18.414]]}}, {"contact_face": "(001)", "contact_strains_percent": [6.4, 6.4], "area_angstrom2": 47.4, "formula": "C46Ni13Si45Zr20", "electron_barrier_eV": 0.6, "hole_barrier_eV": 1.62, "interface_energy_J_per_m2": 1.11, "rough_electron_barriers_at_the_semiconductors_upper_and_lower_faces_from_the_field_in_its_middle_eV": [0.54, 0.65], "k_mesh": [4, 4, 1], "largest_force_eV_per_angstrom": 0.077, "relaxation_settled": true, "thickest_mixed_layer_angstrom": 0.0, "contact_atoms": 33, "contact_atoms_over_3.6_angstrom_from_the_semiconductors": 19, "structure_from_the_learned_potential": {"lattice_angstrom": [[3.079, 6.157, 0.0], [-6.157, 3.079, 0.0], [-1.405, -1.19, 32.984]], "species": ["Ni", "Ni", "Zr", "Zr", "Zr", "Zr", "Ni", "Ni", "C", "C", "C", "Si", "Si", "Si", "Si", "Si", "C", "C", "C", "C", "C", "Si", "Si", "Si", "Si", "Si", "C", "C", "C", "C", "C", "Si", "Si", "Si", "Si", "Si", "C", "C", "C", "C", "C", "Si", "Si", "Si", "Si", "Si", "C", "C", "C", "C", "C", "Si", "Si", "Si", "Si", "Si", "C", "C", "C", "C", "C", "Si", "Si", "Si", "Si", "Si", "C", "C", "C", "C", "C", "Si", "Si", "Si", "Si", "Si", "C", "C", "C", "C", "C", "Si", "Si", "Si", "Si", "Si", "C", "C", "C", "C", "C", "Si", "Si", "Si", "Si", "Si", "C", "C", "C", "Ni", "Ni", "Ni", "Zr", "Zr", "Zr", "Zr", "Ni", "Ni", "Zr", "Zr", "Zr", "Zr", "Ni", "Ni", "Zr", "Zr", "Zr", "Zr", "Ni", "Ni", "Zr", "Zr", "Zr", "Zr"], "cartesian_positions_angstrom": [[0.05, 4.379, -12.201], [-4.523, 2.848, -12.217], [-0.012, 6.714, -10.961], [0.348, 1.762, -10.736], [-2.477, 4.498, -10.626], [-3.717, 7.6, -10.669], [-4.468, 2.572, -9.782], [-1.771, 2.372, -9.609], [-1.578, 6.339, -9.366], [1.539, 6.349, -9.376], [-4.51, 6.018, -9.329], [0.025, 3.047, -8.258], [-6.144, 3.086, -8.226], [-0.012, 6.228, -8.224], [-3.055, 6.175, -8.178], [-3.171, 3.074, -8.063], [0.002, 4.63, -7.171], [-3.093, 7.708, -7.078], [0.017, 1.538, -7.079], [-3.07, 4.643, -7.056], [-0.009, 7.682, -7.011], [1.525, 4.626, -6.015], [-1.517, 4.616, -6.007], [-1.524, 1.535, -5.981], [-4.622, 4.631, -5.979], [-1.561, 7.698, -5.966], [-4.619, 3.086, -4.893], [1.533, 3.092, -4.904], [1.537, 6.152, -4.901], [-1.53, 3.083, -4.906], [-1.54, 6.148, -4.899], [0.0, 6.157, -3.81], [-3.079, 3.079, -3.81], [-3.079, 6.157, -3.81], [0.0, 0.0, -3.81], [0.0, 3.079, -3.81], [-3.079, 1.539, -2.721], [-3.079, 4.618, -2.721], [-3.079, 7.696, -2.721], [0.0, 1.539, -2.721], [0.0, 4.618, -2.721], [1.539, 4.618, -1.633], [-1.539, 1.539, -1.633], [-1.539, 4.618, -1.633], [-1.539, 7.696, -1.633], [-4.618, 4.618, -1.633], [1.539, 6.157, -0.544], [-1.539, 3.079, -0.544], [-1.539, 6.157, -0.544], [-4.618, 3.079, -0.544], [1.539, 3.079, -0.544], [-3.079, 6.157, 0.544], [0.0, 0.0, 0.544], [0.0, 3.079, 0.544], [0.0, 6.157, 0.544], [-3.079, 3.079, 0.544], [-3.079, 7.696, 1.633], [0.0, 1.539, 1.633], [0.0, 4.618, 1.633], [-3.079, 1.539, 1.633], [-3.079, 4.618, 1.633], [-1.539, 4.618, 2.721], [-1.539, 7.696, 2.721], [-4.618, 4.618, 2.721], [1.539, 4.618, 2.721], [-1.539, 1.539, 2.721], [-1.539, 6.157, 3.81], [-4.618, 3.079, 3.81], [1.539, 3.079, 3.81], [1.539, 6.157, 3.81], [-1.539, 3.079, 3.81], [-0.002, 3.078, 4.9], [0.002, 6.151, 4.901], [-3.077, 3.076, 4.899], [-3.077, 6.157, 4.897], [-0.001, 0.004, 4.904], [-3.083, 7.696, 5.987], [-3.072, 4.617, 5.985], [0.011, 7.69, 5.987], [-0.008, 4.61, 5.996], [-0.004, 1.549, 6.001], [1.532, 4.617, 7.075], [-4.607, 4.63, 7.068], [-1.533, 7.673, 7.057], [-1.542, 1.555, 7.099], [-1.546, 4.6, 7.096], [-4.591, 3.068, 8.097], [1.513, 6.162, 8.167], [-4.6, 6.171, 8.172], [-1.539, 6.136, 8.166], [-1.554, 3.079, 8.241], [-3.057, 9.176, 9.151], [0.035, 3.121, 9.304], [-0.028, 6.162, 9.292], [-3.14, 3.071, 9.326], [-3.06, 6.167, 9.31], [0.127, 4.698, 10.46], [-3.292, 1.501, 10.47], [-3.304, 4.646, 10.458], [-5.437, 4.377, 10.737], [-2.487, 7.89, 10.848], [-0.744, 3.091, 11.444], [-1.345, 5.672, 11.869], [1.695, 3.416, 11.846], [1.676, 6.655, 11.731], [-3.584, 3.114, 12.079], [-2.81, 7.921, 13.342], [-1.478, 3.208, 13.614], [0.228, 1.231, 14.402], [0.72, 4.816, 14.56], [-0.338, 7.687, 14.663], [-2.898, 5.338, 14.64], [-1.356, 3.202, 15.951], [-2.885, 7.89, 15.829], [-1.253, 5.766, 17.132], [-3.958, 3.278, 17.075], [1.181, 3.133, 17.035], [1.67, 6.819, 17.074], [-2.853, 7.839, 18.279], [-1.37, 3.192, 18.39], [0.285, 1.168, 19.566], [0.802, 4.763, 19.528], [-0.333, 7.775, 19.681], [-3.021, 5.252, 19.493]]}, "structure_relaxed_in_r2scan": {"lattice_angstrom": [[3.079, 6.157, 0.0], [-6.157, 3.079, 0.0], [-1.424, -1.212, 32.849]], "species": ["Ni", "Ni", "Zr", "Zr", "Zr", "Zr", "Ni", "Ni", "C", "C", "C", "Si", "Si", "Si", "Si", "Si", "C", "C", "C", "C", "C", "Si", "Si", "Si", "Si", "Si", "C", "C", "C", "C", "C", "Si", "Si", "Si", "Si", "Si", "C", "C", "C", "C", "C", "Si", "Si", "Si", "Si", "Si", "C", "C", "C", "C", "C", "Si", "Si", "Si", "Si", "Si", "C", "C", "C", "C", "C", "Si", "Si", "Si", "Si", "Si", "C", "C", "C", "C", "C", "Si", "Si", "Si", "Si", "Si", "C", "C", "C", "C", "C", "Si", "Si", "Si", "Si", "Si", "C", "C", "C", "C", "C", "Si", "Si", "Si", "Si", "Si", "C", "C", "C", "Ni", "Ni", "Ni", "Zr", "Zr", "Zr", "Zr", "Ni", "Ni", "Zr", "Zr", "Zr", "Zr", "Ni", "Ni", "Zr", "Zr", "Zr", "Zr", "Ni", "Ni", "Zr", "Zr", "Zr", "Zr"], "cartesian_positions_angstrom": [[0.109, 4.381, -12.179], [-4.583, 2.802, -12.209], [-0.025, 6.737, -10.903], [0.349, 1.842, -10.763], [-2.572, 4.597, -10.588], [-3.696, 7.69, -10.603], [-4.481, 2.632, -9.779], [-1.763, 2.489, -9.711], [-1.582, 6.326, -9.336], [1.523, 6.35, -9.351], [-4.497, 6.041, -9.335], [0.015, 3.051, -8.266], [-6.147, 3.096, -8.216], [-0.017, 6.221, -8.198], [-3.058, 6.172, -8.151], [-3.134, 3.056, -8.073], [0.0, 4.623, -7.165], [-3.092, 7.709, -7.069], [0.014, 1.546, -7.081], [-3.071, 4.628, -7.055], [-0.008, 7.679, -7.005], [1.526, 4.623, -6.01], [-1.522, 4.611, -6.005], [-1.524, 1.534, -5.979], [-4.623, 4.626, -5.98], [-1.556, 7.696, -5.963], [-4.619, 3.084, -4.891], [1.532, 3.088, -4.902], [1.539, 6.151, -4.899], [-1.529, 3.08, -4.902], [-1.541, 6.146, -4.898], [0.0, 6.157, -3.81], [-3.079, 3.079, -3.81], [-3.079, 6.157, -3.81], [0.0, 0.0, -3.81], [0.0, 3.079, -3.81], [-3.079, 1.539, -2.721], [-3.079, 4.618, -2.721], [-3.079, 7.696, -2.721], [0.0, 1.539, -2.721], [0.0, 4.618, -2.721], [1.539, 4.618, -1.633], [-1.539, 1.539, -1.633], [-1.539, 4.618, -1.633], [-1.539, 7.696, -1.633], [-4.618, 4.618, -1.633], [1.539, 6.157, -0.544], [-1.539, 3.079, -0.544], [-1.539, 6.157, -0.544], [-4.618, 3.079, -0.544], [1.539, 3.079, -0.544], [-3.079, 6.157, 0.544], [0.0, 0.0, 0.544], [0.0, 3.079, 0.544], [0.0, 6.157, 0.544], [-3.079, 3.079, 0.544], [-3.079, 7.696, 1.633], [0.0, 1.539, 1.633], [0.0, 4.618, 1.633], [-3.079, 1.539, 1.633], [-3.079, 4.618, 1.633], [-1.539, 4.618, 2.721], [-1.539, 7.696, 2.721], [-4.618, 4.618, 2.721], [1.539, 4.618, 2.721], [-1.539, 1.539, 2.721], [-1.539, 6.157, 3.81], [-4.618, 3.079, 3.81], [1.539, 3.079, 3.81], [1.539, 6.157, 3.81], [-1.539, 3.079, 3.81], [-0.002, 3.076, 4.899], [0.002, 6.151, 4.901], [-3.077, 3.077, 4.9], [-3.076, 6.156, 4.897], [-0.002, 0.003, 4.904], [-3.082, 7.695, 5.988], [-3.07, 4.618, 5.986], [0.012, 7.69, 5.988], [-0.008, 4.607, 5.994], [-0.004, 1.547, 6.001], [1.53, 4.612, 7.076], [-4.606, 4.63, 7.068], [-1.531, 7.676, 7.057], [-1.541, 1.55, 7.104], [-1.543, 4.598, 7.096], [-4.59, 3.069, 8.098], [1.518, 6.156, 8.17], [-4.608, 6.168, 8.17], [-1.535, 6.134, 8.162], [-1.551, 3.077, 8.247], [-3.054, 9.196, 9.159], [0.033, 3.098, 9.326], [-0.027, 6.156, 9.287], [-3.139, 3.067, 9.315], [-3.062, 6.161, 9.292], [0.1, 4.684, 10.467], [-3.286, 1.488, 10.463], [-3.319, 4.65, 10.455], [-5.51, 4.386, 10.78], [-2.504, 7.883, 10.834], [-0.703, 3.118, 11.558], [-1.345, 5.692, 11.862], [1.724, 3.403, 11.781], [1.628, 6.658, 11.744], [-3.572, 3.117, 12.028], [-2.777, 7.963, 13.306], [-1.577, 3.281, 13.66], [0.212, 1.325, 14.329], [0.769, 4.875, 14.528], [-0.331, 7.662, 14.602], [-2.895, 5.464, 14.62], [-1.382, 3.29, 15.931], [-2.893, 7.942, 15.773], [-1.267, 5.835, 17.092], [-3.992, 3.269, 16.989], [1.168, 3.163, 16.969], [1.648, 6.874, 17.012], [-2.895, 7.839, 18.205], [-1.369, 3.214, 18.317], [0.283, 1.104, 19.423], [0.758, 4.742, 19.424], [-0.343, 7.812, 19.645], [-3.063, 5.194, 19.434]]}}, {"contact_face": "(001)", "contact_strains_percent": [-4.9, -4.9], "area_angstrom2": 37.9, "formula": "C39Ni9Si36Zr20", "electron_barrier_eV": 0.54, "hole_barrier_eV": 1.68, "interface_energy_J_per_m2": 0.88, "rough_electron_barriers_at_the_semiconductors_upper_and_lower_faces_from_the_field_in_its_middle_eV": [0.63, 0.46], "k_mesh": [4, 4, 1], "largest_force_eV_per_angstrom": 0.05, "relaxation_settled": true, "thickest_mixed_layer_angstrom": 0.8, "contact_atoms": 29, "contact_atoms_over_3.6_angstrom_from_the_semiconductors": 17, "structure_from_the_learned_potential": {"lattice_angstrom": [[6.157, 0.0, 0.0], [0.0, 6.157, 0.0], [1.782, 1.979, 34.154]], "species": ["Zr", "Zr", "Zr", "Zr", "Ni", "Ni", "Zr", "Zr", "Zr", "Zr", "C", "C", "C", "C", "Si", "Si", "Si", "Si", "C", "C", "C", "C", "Si", "Si", "Si", "Si", "C", "C", "C", "C", "Si", "Si", "Si", "Si", "C", "C", "C", "C", "Si", "Si", "Si", "Si", "C", "C", "C", "C", "Si", "Si", "Si", "Si", "C", "C", "C", "C", "Si", "Si", "Si", "Si", "C", "C", "C", "C", "Si", "Si", "Si", "Si", "C", "C", "C", "C", "Si", "Si", "Si", "Si", "C", "C", "C", "C", "Si", "Si", "Si", "Si", "C", "C", "Ni", "C", "Zr", "Zr", "Zr", "Zr", "Ni", "Ni", "Zr", "Zr", "Zr", "Zr", "Ni", "Ni", "Zr", "Zr", "Zr", "Zr", "Ni", "Ni"], "cartesian_positions_angstrom": [[5.629, 2.075, -13.836], [2.55, 1.008, -13.834], [4.639, 5.124, -13.639], [1.561, 4.117, -13.636], [3.534, 3.042, -12.541], [0.452, 0.043, -12.539], [1.54, 1.574, -10.79], [4.619, 1.512, -10.791], [6.148, 4.64, -10.444], [3.069, 4.605, -10.444], [1.537, 6.088, -9.308], [4.614, 3.154, -9.309], [1.538, 3.178, -9.301], [4.619, 6.064, -9.301], [6.152, 3.084, -8.188], [3.076, 6.159, -8.188], [0.005, 6.158, -8.179], [3.082, 3.084, -8.18], [6.157, 1.545, -7.094], [3.078, 1.541, -7.094], [6.157, 4.62, -7.053], [3.078, 4.622, -7.052], [4.618, 1.542, -5.994], [1.539, 1.542, -5.994], [4.618, 4.621, -5.984], [1.539, 4.62, -5.984], [1.539, 0.007, -4.899], [1.539, 3.076, -4.899], [4.618, 0.007, -4.899], [4.617, 3.076, -4.899], [3.079, 3.079, -3.81], [3.079, 0.0, -3.81], [6.157, 3.079, -3.81], [6.157, 0.0, -3.81], [3.079, 4.618, -2.721], [3.079, 1.539, -2.721], [6.157, 4.618, -2.721], [6.157, 1.539, -2.721], [4.618, 1.539, -1.633], [4.618, 4.618, -1.633], [1.539, 1.539, -1.633], [1.539, 4.618, -1.633], [4.618, 3.079, -0.544], [4.618, 0.0, -0.544], [1.539, 3.079, -0.544], [1.539, 0.0, -0.544], [0.0, 0.0, 0.544], [0.0, 3.079, 0.544], [3.079, 0.0, 0.544], [3.079, 3.079, 0.544], [0.0, 1.539, 1.633], [0.0, 4.618, 1.633], [3.079, 1.539, 1.633], [3.079, 4.618, 1.633], [1.539, 4.618, 2.721], [1.539, 1.539, 2.721], [4.618, 4.618, 2.721], [4.618, 1.539, 2.721], [1.539, 0.0, 3.81], [1.539, 3.079, 3.81], [4.618, 0.0, 3.81], [4.618, 3.079, 3.81], [3.084, 3.077, 4.901], [3.084, -0.001, 4.9], [6.152, 3.072, 4.902], [6.153, 0.003, 4.896], [6.146, 4.622, 5.973], [3.088, 4.617, 5.99], [3.088, 1.538, 5.999], [6.15, 1.53, 6.004], [1.53, 4.62, 7.041], [1.549, 1.533, 7.077], [4.627, 4.622, 7.087], [4.612, 1.527, 7.112], [1.523, 3.096, 8.129], [1.532, 6.135, 8.137], [4.654, 3.082, 8.181], [4.606, 6.142, 8.23], [3.076, 3.241, 9.193], [0.036, 0.014, 9.251], [0.036, 3.048, 9.285], [3.014, 5.976, 9.332], [0.109, 1.5, 10.388], [0.066, 4.651, 10.408], [2.238, 1.788, 10.695], [5.229, 4.981, 11.495], [4.287, 0.941, 11.772], [3.255, 4.039, 11.804], [1.101, 6.108, 11.987], [0.23, 3.028, 12.093], [2.279, 1.978, 13.395], [5.329, 5.064, 13.523], [1.263, 4.059, 14.828], [0.195, 0.995, 14.818], [4.296, 3.001, 14.748], [3.267, 6.108, 14.753], [2.279, 1.972, 16.209], [5.317, 5.074, 16.174], [4.32, 0.957, 17.615], [3.281, 4.045, 17.588], [1.237, 6.091, 17.609], [0.2, 3.012, 17.582], [5.342, 5.089, 18.962], [2.264, 1.956, 18.97]]}, "structure_relaxed_in_r2scan": {"lattice_angstrom": [[6.157, 0.0, 0.0], [0.0, 6.157, 0.0], [1.707, 1.994, 34.18]], "species": ["Zr", "Zr", "Zr", "Zr", "Ni", "Ni", "Zr", "Zr", "Zr", "Zr", "C", "C", "C", "C", "Si", "Si", "Si", "Si", "C", "C", "C", "C", "Si", "Si", "Si", "Si", "C", "C", "C", "C", "Si", "Si", "Si", "Si", "C", "C", "C", "C", "Si", "Si", "Si", "Si", "C", "C", "C", "C", "Si", "Si", "Si", "Si", "C", "C", "C", "C", "Si", "Si", "Si", "Si", "C", "C", "C", "C", "Si", "Si", "Si", "Si", "C", "C", "C", "C", "Si", "Si", "Si", "Si", "C", "C", "C", "C", "Si", "Si", "Si", "Si", "C", "C", "Ni", "C", "Zr", "Zr", "Zr", "Zr", "Ni", "Ni", "Zr", "Zr", "Zr", "Zr", "Ni", "Ni", "Zr", "Zr", "Zr", "Zr", "Ni", "Ni"], "cartesian_positions_angstrom": [[5.692, 2.072, -13.794], [2.612, 0.999, -13.796], [4.751, 5.123, -13.664], [1.673, 4.11, -13.676], [3.597, 3.066, -12.531], [0.522, 0.008, -12.523], [1.56, 1.58, -10.833], [4.637, 1.5, -10.833], [6.116, 4.563, -10.464], [3.037, 4.675, -10.466], [1.528, 6.084, -9.323], [4.606, 3.152, -9.323], [1.531, 3.193, -9.321], [4.609, 6.043, -9.32], [6.144, 3.084, -8.18], [3.065, 6.152, -8.18], [-0.002, 6.156, -8.192], [3.076, 3.08, -8.193], [6.152, 1.539, -7.104], [3.074, 1.54, -7.105], [6.156, 4.621, -7.059], [3.077, 4.615, -7.059], [4.614, 1.541, -5.998], [1.536, 1.538, -5.998], [4.617, 4.62, -5.985], [1.538, 4.616, -5.985], [1.539, 0.004, -4.902], [1.538, 3.073, -4.902], [4.617, 0.006, -4.902], [4.617, 3.075, -4.902], [3.079, 3.079, -3.81], [3.079, 0.0, -3.81], [6.157, 3.079, -3.81], [6.157, 0.0, -3.81], [3.079, 4.618, -2.721], [3.079, 1.539, -2.721], [6.157, 4.618, -2.721], [6.157, 1.539, -2.721], [4.618, 1.539, -1.633], [4.618, 4.618, -1.633], [1.539, 1.539, -1.633], [1.539, 4.618, -1.633], [4.618, 3.079, -0.544], [4.618, 0.0, -0.544], [1.539, 3.079, -0.544], [1.539, 0.0, -0.544], [0.0, 0.0, 0.544], [0.0, 3.079, 0.544], [3.079, 0.0, 0.544], [3.079, 3.079, 0.544], [0.0, 1.539, 1.633], [0.0, 4.618, 1.633], [3.079, 1.539, 1.633], [3.079, 4.618, 1.633], [1.539, 4.618, 2.721], [1.539, 1.539, 2.721], [4.618, 4.618, 2.721], [4.618, 1.539, 2.721], [1.539, 0.0, 3.81], [1.539, 3.079, 3.81], [4.618, 0.0, 3.81], [4.618, 3.079, 3.81], [3.083, 3.078, 4.906], [3.082, 0.002, 4.906], [6.152, 3.074, 4.903], [6.153, 0.005, 4.897], [6.145, 4.624, 5.97], [3.086, 4.618, 5.994], [3.083, 1.54, 6.006], [6.15, 1.532, 6.003], [1.523, 4.625, 7.045], [1.541, 1.538, 7.089], [4.629, 4.625, 7.091], [4.612, 1.532, 7.118], [1.519, 3.108, 8.139], [1.53, 6.133, 8.148], [4.647, 3.087, 8.187], [4.607, 6.146, 8.229], [3.074, 3.238, 9.21], [0.03, 0.016, 9.259], [0.03, 3.054, 9.29], [3.022, 6.0, 9.343], [0.136, 1.512, 10.391], [0.046, 4.66, 10.44], [2.345, 1.766, 10.731], [5.252, 5.028, 11.571], [4.351, 0.979, 11.831], [3.26, 4.084, 11.797], [1.119, 6.13, 11.983], [0.264, 3.048, 12.078], [2.318, 1.972, 13.44], [5.366, 5.054, 13.554], [1.281, 4.036, 14.857], [0.223, 0.96, 14.833], [4.328, 2.992, 14.743], [3.289, 6.087, 14.78], [2.299, 1.969, 16.228], [5.346, 5.057, 16.202], [4.355, 0.958, 17.621], [3.304, 4.024, 17.601], [1.278, 6.09, 17.645], [0.225, 3.023, 17.617], [5.354, 5.08, 18.963], [2.282, 1.976, 18.983]]}}], "notes_on_the_results": {"notes": ["the search could add or remove atoms at the chemical potentials given, as if from a reservoir, and the interface energy includes what that gained; had the two crystals been their only source, with pure elements left over, the same cells would give 1.44 J/m², or less if those elements reacted in turn"]}, "run_times": ["structure search with the learned potential PET-MAD, 3 runs (104 to 226 atoms): 447 to 775 s each on 16 vCPUs (Intel Xeon).", "r²SCAN relaxation in our DFT code, 3 runs (104 to 226 atoms): 144 to 659 s each on 16 vCPUs (Intel Xeon).", "r²SCAN single point in our DFT code (226 atoms): 1,505 s on 16 vCPUs (Intel Xeon).", "r²SCAN single point in our DFT code, 2 runs (104 to 124 atoms): 60 to 79 s each on 16 vCPUs (Intel Xeon)."]}